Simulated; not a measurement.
{"formula": "CeNpS4", "space_group": "P4/mmm", "property": "magnetic ordering temperature, exchange couplings and magnons", "method": {"name": "r²SCAN fit to collinear orders' energies, with a classical Monte Carlo", "program": "The DFT code and UppASD 6.0.2", "known_error": "Our tests had too few crystals with such spins to give its error."}, "notes": ["These values belong to the calculated collinear order, which may well not be the real one, and another order would have others.", "The couplings are from the energies of collinear orders, with the relaxed crystal held. 18 runs were made, in cells of up to 24 atoms. The k-meshes have 40 to 125 points.", "The Curie–Weiss temperature is much rougher than an ordering temperature, and can have the wrong sign where couplings compete.", "With the same couplings, quantum spins S would have mean-field and Curie–Weiss temperatures (S + 1)/S times as large as these classical ones.", "The remaining notes are on the crystal's structure and ground state.", "r²SCAN leaves the 4f electron of trivalent Ce at the Fermi level, which can make an insulator a metal. A partly filled 4f shell has several states in r²SCAN, and a calculation can end in one that is up to 0.1 eV per atom above the lowest.", "A partly filled 5f shell has several states in r²SCAN, and a calculation can end in one that is up to 0.1 eV per atom above the lowest, with another gap and another ranking of the magnetic orders.", "The ground state's moments on neptunium are the spins alone, without the orbital moments that spin–orbit coupling brings. The real moments on neptunium, and their order, may be quite different, or they may vanish.", "r²SCAN puts the filled 5f levels of neptunium too high and the empty ones too low, so the real gap may be much wider than r²SCAN's.", "With spin–orbit coupling a gap in r²SCAN is usually too narrow, so it needn't be nearer the real one than the gap without.", "r²SCAN can choose the wrong magnetic order, or give one to a crystal that really has none."], "caution": "Some of these results are doubtful; see the notes after them.", "structure": {"cell": {"a": 4.613, "c": 6.532}, "sites": [["Ce", "1a", 0, 0, 0], ["Np", "1d", 0.5, 0.5, 0.5], ["S", "4i", 0, 0.5, 0.2538]], "relaxed_in": "r²SCAN", "starting_structure": "a calculated one from the Alexandria database"}, "values": {"neel_temperature_K": null}, "ground_state": {"method": "r²SCAN", "program": "dft", "energy_above_hull_meV_per_atom": 49, "magnetic_order": "antiferromagnetic", "kind_of_order_is_decided_in_this_method": false}, "notes_on_the_results": {"notes": ["Because of the f moments of Np, none of the figures below is given as a value.", "They are fitted to E = −Σ J e·e over pairs of unit vectors, so a positive J favours parallel spins. There are 6 couplings, out to 9.2 Å, which take in those of longer bonds. The fit misses the energies by 0.02 meV per spin, where those energies span 10 meV per spin. The spins are Np 3.0 μB, by the orders' net moments. Spin–orbit coupling is left out, and the functional describes the f moments of Np badly, so what follows may be far from the truth.", "The chief couplings in meV, each with the first atom's number of such neighbours and how their spins lie: Np–Np +2.30 (4 at 4.61 Å, parallel), −0.69 (4 at 6.53 Å, parallel), −0.64 (2 at 6.53 Å, opposed), +0.06 (8 at 8.00 Å, opposed), +0.05 (8 at 9.23 Å, opposed), +0.03 (4 at 9.23 Å, parallel).", "All of one atom's couplings add up to: Np +7.04 meV. In such a sum each counts as positive where it favours this order. In the model, parallel spins lie 0.45 meV per spin above this order, with the structure held.", "In the model this order is stable against every small turn, so no spiral, canting or other order lies lower.", "In a classical Monte Carlo (UppASD) it orders at 13 K, against 27 K in mean field. Couplings that oppose this order cancel 34% of those that favour it. The Monte Carlo's figure is sensitive to errors in that share. The Curie–Weiss temperature is +24 K for these classical spins.", "Magnons, by UppASD's linear spin-wave theory without anisotropy: their band is 13 meV wide, and long waves travel at 0.39 km/s in the fastest direction and 0.30 in the slowest.", "The remaining notes are on the crystal's structure and ground state.", "The magnetic order is undecided, since the lowest states are too close to rank with confidence.", "The gap depends on the order: in r²SCAN and on the same k-points, another state, with a net moment of 3.0 μB per formula unit, has a gap that is 0.09 eV narrower.", "Its Ce comes out tetravalent, with no moment, which is doubtful in a compound without N, O, F or Cl: in our tests Ce was trivalent in all 30 such compounds that had a gap and a measured structure, though most of their formulas ask for that. So the real crystal, if it exists, may have moments on Ce, and then a narrower gap or none, whatever the method's usual error."]}, "run_times": {"this_property": ["r²SCAN single point, 10 runs (12 atoms, spin-polarised): from 35 s (5×5×5 k-mesh) to 1.8 min (80 k-points) on 4 vCPUs (Intel Xeon), summing to 11 min.", "r²SCAN single point, 8 runs (24 atoms, spin-polarised): from 51 s (40 k-points) to 1.8 min (50 k-points) on 16 vCPUs, summing to 10 min.", "UppASD, classical Heisenberg Monte Carlo temperature scan with the model's ground state and spin waves (2 spins and 30 couplings per cell, supercells of some thousands of spins): 28 s on 16 vCPUs (AMD EPYC).", "Together these used 3.6 vCPU-hours."]}}